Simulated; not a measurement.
{"formula": "LaInO3", "space_group": "Imma", "property": "electric field gradients and quadrupole couplings", "method": {"name": "r²SCAN", "program": "dft", "known_error": "In our tests on 74 crystals, 83 quadrupole couplings of various elements lay typically 10% from the measured ones, and within 25% four times in five, though small ones can be far off."}, "notes": ["The gradients are for atoms at rest. Vzz is the tensor's principal value of largest size. A coupling is the size of eQVzz/h, for the isotope's tabulated quadrupole moment Q (Stone, IAEA, INDC(NDS)-0833, 2021). A site's number counts its element's sites in the structure's order.", "Spin–orbit coupling is left out, which can move the gradients at and beside In. In our tests it moved some heavy elements' by next to nothing, and Bi's in Bi₂Se₃ by over half.", "The remaining notes are on the crystal's structure and ground state.", "The gap in r²SCAN is typically 20 to 30% too narrow, by our tests."], "caution": "Some of these results are doubtful; see the notes after them.", "structure": {"cell": {"a": 5.817, "b": 8.357, "c": 5.814}, "sites": [["La", "4e", 0, 0.25, 0.4788], ["In", "4a", 0, 0, 0], ["O", "4e", 0, 0.25, 0.8807], ["O", "8g", 0.25, 0.0697, 0.25]], "relaxed_in": "r²SCAN", "starting_structure": "a calculated one from the Alexandria database"}, "values": {"sites": {"La": {"Vzz_1e21_V_per_m2": -16.9, "asymmetry": 0.69, "isotope": "139La", "quadrupole_coupling_size_MHz": 84.4, "highest_NQR_line_MHz": 17.2}, "In": {"Vzz_1e21_V_per_m2": 3.92, "asymmetry": 0.95, "Vzz_axis": "towards a neighbouring O", "isotope": "115In", "quadrupole_coupling_size_MHz": 73.1, "highest_NQR_line_MHz": 11.2}, "O1": {"Vzz_1e21_V_per_m2": 5.24, "asymmetry": 0.28, "isotope": "17O", "quadrupole_coupling_size_MHz": 3.24, "highest_NQR_line_MHz": 0.958}, "O2": {"Vzz_1e21_V_per_m2": 4.5, "asymmetry": 0.01, "isotope": "17O", "quadrupole_coupling_size_MHz": 2.78, "highest_NQR_line_MHz": 0.835}}}, "ground_state": {"method": "r²SCAN", "program": "dft", "energy_above_hull_meV_per_atom": 31, "magnetic_order": "none"}, "notes_on_the_results": {"notes": ["By Löwdin's projections, In's p orbital along the axis of Vzz holds 0.42 electrons, and the two across it 0.43 each on average. These counts move charge from anions to cations, so they compare only between sites with like neighbours, and to about 0.03 electron. In our tests an imbalance of under 0.2 electron followed the gradient poorly.", "Where the asymmetry is near 1, Vzz's sign and axis say little.", "The remaining notes are on the crystal's structure and ground state.", "The crystal lies 31 meV per atom above another structure of this formula, a measured one (COD 2013696) in space group Pnma."]}, "run_times": {"this_property": ["r²SCAN single point with electric field gradients (10 atoms, 300 k-points): 11 s on 4 vCPUs (AMD EPYC).", "r²SCAN single point (10 atoms, 300 k-points): 16 s on 4 vCPUs (AMD EPYC).", "Together these used 1.8 vCPU-minutes."]}}